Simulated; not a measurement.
{"formula": "Ag4TeO5", "space_group": "C2/c", "property": "refractive index and optical absorption", "method": {"name": "r²SCAN by independent particles, moved to HSE06's gap, without excitons, local fields, phonons or spin–orbit coupling", "program": "dft", "known_error": "In our tests on 54 crystals with direct gaps over 1.2 eV, it missed the refractive index measured below the gap by 3% on average, while Abbe numbers were about a quarter too high, and absorption near the edge was often only half the measured."}, "notes": ["The onsets share the error of HSE06's gap. In our tests on 80 compounds of Cu or Ag, HSE06 missed the measured gap by 0.35 eV on average, and was usually too narrow.", "The remaining notes are on the crystal's structure and ground state.", "r²SCAN puts Cu's and Ag's filled d levels too high, so such a compound's gap is typically 0.8 to 1.5 eV too narrow, and can close."], "caution": "Some of these results are doubtful; see the notes after them.", "structure": {"cell": {"a": 16.045, "b": 6.242, "c": 11.338, "beta": 105.26}, "sites": [["Ag", "4c", 0.25, 0.25, 0], ["Ag", "4e", 0, 0.0795, 0.25], ["Ag", "8f", 0.0625, 0.2319, 0.0284], ["Ag", "8f", 0.0914, 0.3669, 0.754], ["Ag", "8f", 0.2017, 0.1, 0.2306], ["Te", "8f", 0.1499, 0.2761, 0.4947], ["O", "8f", 0.0581, 0.4355, 0.3926], ["O", "8f", 0.0884, 0.1491, 0.6004], ["O", "8f", 0.124, 0.0316, 0.3888], ["O", "8f", 0.1813, 0.4819, 0.1028], ["O", "8f", 0.2392, 0.37, 0.4065]], "relaxed_in": "r²SCAN", "starting_structure": "a calculated one from the Materials Project"}, "values": {"refractive_index_at_long_wavelengths": 2.42, "electronic_permittivity": 5.85, "refractive_index_at_589_nm": 2.44, "refractive_index_at_589_nm_by_polarisation": {"along b": 2.43, "nearly perpendicular to the ab plane": 2.41, "at 3° from a": 2.47}, "birefringence_at_long_wavelengths": 0.068, "birefringence_at_589_nm": 0.059, "abbe_number": null, "onset_of_direct_absorption_at_1_per_μm_eV": 1.18, "onset_above_band_gap_eV": 0.18, "onset_of_direct_absorption_at_10_per_μm_eV": 2.77, "direct_absorption_at_589_nm_per_μm": 6.1, "efficiency_of_an_ideal_solar_cell_0.5_μm_thick_by_direct_absorption_percent": 26.1}, "ground_state": {"method": "r²SCAN", "program": "dft", "energy_above_hull_meV_per_atom": 10, "magnetic_order": "none"}, "notes_on_the_results": {"notes": ["Every transition is moved up by 0.75 eV, which makes the least direct gap 1.01 eV, as in HSE06. That is also its band gap, to within 0.02 eV.", "The transition across r²SCAN's least direct gap, at Γ, is forbidden or nearly so: its Kane energy 2|p|²/m is under 0.01 eV. The first transition at that point whose mean Kane energy is 1 eV or more lies 2.54 eV higher.", "Some polarisation reaches 1 per μm at 1.15 eV, and at 1.37 eV all of them do, a spread of 0.22 eV. The first polarisation lies nearly perpendicular to the bc plane and the last at 5° from c, 77° apart. In between, the strongest absorption falls back to 1.8 per μm, at 1.37 eV.", "Up to 8 eV, the mean ε₂, smoothed, has a peak of 4.2 at 5.9 eV.", "Light of 589 nm lies above the direct gap, so the index there is the real part of a complex one, which we haven't tested and which can change fast with the wavelength. The mean index rises by 0.0277 from 656 to 486 nm, for an Abbe number of 51.9, which doesn't count, since the crystal absorbs at or near those wavelengths.", "Sunlight (AM1.5G) offers 48.1 mA/cm² above the band gap of 1.00 eV, of which a film 500 nm thick on a mirror, with no reflection at its front, absorbs 40.1. With only the radiative loss of a perfect absorber with that gap, a film's efficiency would be 26.1%. That is as uncertain as the absorption near the edge.", "The shift exceeds the gap that it corrects, so the strength of the absorption near the edge is uncertain. If p, d or f levels of Te form a band edge, spin–orbit coupling mixes them, which can brighten a weak or forbidden transition, though not one that parity forbids, and can shrink the spread between polarisations.", "The remaining notes are on the crystal's structure and ground state.", "The ground state's band edges weren't searched for again with spin–orbit coupling, so its gap with that may be too wide."]}, "run_times": {"this_property": ["HSE06 single point with band energies (40 atoms, 30 k-points, bands at 1 k-point): 77 s on 32 vCPUs (AMD EPYC).", "r²SCAN single point with independent-particle optics, 2 runs (40 atoms, 60 k-points): 39 s (1 k-point for the optics, 46 empty bands) and 34 min (118 empty bands) on 16 vCPUs (AMD EPYC).", "Together these used 10 vCPU-hours."]}}